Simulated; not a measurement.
{"formula": "Ca2Zn3Ga5", "space_group": "P-4m2", "property": "Bader charges", "method": {"name": "r²SCAN, with Bader's analysis of the density", "program": "our DFT code", "known_error": "In our tests on over 100 crystals, our DFT code's and VASP's mean charges of an element differed by 0.01 e in the median, and by about 0.3 e at most, in perchlorates, where our DFT code's match a calculation with all the electrons."}, "notes": ["Sites are numbered by element in the order of the structure's list, and are given only where an element's atoms differ by 0.05 e or more.", "A Bader charge is not an oxidation state: in a salt it's usually smaller, and in an alloy it also counts how the atoms share the space.", "Our own script averages the atoms' charges, and gives any maximum of the density on a bond between two like atoms of a non-metal or metalloid to those atoms.", "Electrons between the atoms, as in an electride, count as an atom's unless the density has a maximum there."], "values": {"mean_charges_e": {"Ca": 1.39, "Zn": -0.35, "Ga": -0.35}, "charges_of_unlike_sites_e": {"Zn1": -0.18, "Zn2": -0.44, "Ga1": -0.29, "Ga2": -0.18, "Ga3": -0.18, "Ga4": -0.53}, "mean_basin_volumes_Å3": {"Ca": 14.5, "Zn": 19.0, "Ga": 20.8}}, "structure": {"cell": {"a": 4.15, "c": 11.032}, "sites": [["Ca", "2g", 0, 0.5, 0.2436], ["Zn", "1a", 0, 0, 0], ["Zn", "2g", 0, 0.5, 0.8658], ["Ga", "1b", 0.5, 0.5, 0], ["Ga", "1c", 0.5, 0.5, 0.5], ["Ga", "1d", 0, 0, 0.5], ["Ga", "2g", 0, 0.5, 0.6437]], "relaxed_in": "r²SCAN", "starting_structure": "a calculated one from the Alexandria database"}, "ground_state": {"method": "r²SCAN", "program": "our DFT code", "energy_above_hull_meV_per_atom": 33, "magnetic_order": "none"}, "notes_on_the_results": {"notes": ["The remaining notes are on the crystal's structure and ground state.", "Another structure of this formula, one from Alexandria in space group Ibam, lies 24 meV per atom below the crystal."]}, "run_times": {"this_property": ["Our DFT code, r²SCAN single point with Bader charges (10 atoms, 432 k-points): 56 s on 4 vCPUs (Intel Xeon)."]}}